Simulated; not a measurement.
{"formula": "Gd3MnAlS7", "space_group": "P6_3", "property": "refractive index and optical absorption", "method": {"name": "r²SCAN by independent particles, moved to HSE06's gap, without excitons, local fields, phonons or spin–orbit coupling", "program": "dft", "known_error": "We have no test on magnets, and in our tests on 54 other crystals with direct gaps over 1.2 eV, it missed the refractive index measured below the gap by 3% on average."}, "notes": ["In a magnet one shift for all transitions is crude, and those within an ion's own shell, which colour many such crystals, are missing. r²SCAN misplaces the f levels of Gd, so the transitions from or to them are unreliable.", "The onsets share the error of HSE06's gap. In our tests on 44 magnetic insulators of 3d metals, HSE06 missed the measured gap, mostly an edge of absorption, by 0.7 eV on average, and was usually too wide.", "The remaining notes are on the crystal's structure and ground state.", "r²SCAN can choose the wrong magnetic order, or give one to a crystal that really has none."], "caution": "Some of these results are doubtful; see the notes after them.", "structure": {"cell": {"a": 9.764, "c": 6.155}, "sites": [["Gd", "6c", 0.1512, 0.3791, 0], ["Mn", "2a", 0, 0, 0.3169], ["Al", "2b", "1/3", "2/3", 0.423], ["S", "2b", "1/3", "2/3", 0.7856], ["S", "6c", 0.1016, 0.2407, 0.582], ["S", "6c", 0.0941, 0.5732, 0.27]], "relaxed_in": "r²SCAN", "starting_structure": "a calculated one from the Materials Project"}, "values": {"refractive_index_at_long_wavelengths": 2.49, "electronic_permittivity": 6.19, "refractive_index_at_589_nm": 2.63, "refractive_index_at_589_nm_by_polarisation": {"across c": 2.61, "along c": 2.65}, "birefringence_at_long_wavelengths": 0.024, "birefringence_at_589_nm": 0.041, "abbe_number": 12, "onset_of_direct_absorption_at_1_per_μm_eV": 2.89, "onset_above_band_gap_eV": 0.06, "onset_of_direct_absorption_at_10_per_μm_eV": 3.2, "direct_absorption_at_589_nm_per_μm": 0, "efficiency_of_an_ideal_solar_cell_0.5_μm_thick_by_direct_absorption_percent": 5.7}, "ground_state": {"method": "r²SCAN", "program": "dft", "energy_above_hull_meV_per_atom": 2, "magnetic_order": "antiferromagnetic"}, "notes_on_the_results": {"notes": ["Every transition is moved up by 1.10 eV, which makes the least direct gap 2.89 eV, as in HSE06. The band gap in HSE06 is 2.83 eV, and without phonons nothing is absorbed between the two.", "The transition across r²SCAN's least direct gap is weak: its Kane energy 2|p|²/m is 0.07 eV, as a mean over polarisations (0.01 across c and 0.20 along c). That is summed over the 2 transitions within about 0.03 eV of the lowest. The first transition at that point whose mean Kane energy is 1 eV or more lies 1.58 eV higher.", "The polarisations' onsets lie close together: their spread, from where one reaches 1 per μm to where all do, is 0.04 eV.", "Up to 10 eV, the mean ε₂, smoothed by 0.1 eV, has peaks of 2.0 at 3.3 eV and 9.2 at 7.5 eV.", "Sunlight (AM1.5G) offers 2.9 mA/cm² above the band gap of 2.83 eV, of which a film 500 nm thick on a mirror, with no reflection at its front, absorbs 2.4 by direct transitions. With only the radiative loss of a perfect absorber with that gap, a film's efficiency would be 5.7%.", "The order of its spins splits polarisations that the given structure makes alike, so the spread of the onsets is unsure, and the birefringence may owe something to that order.", "The remaining notes are on the crystal's structure and ground state.", "Without a U, the gap in r²SCAN of a compound with moments on an open d shell can be several times too narrow."]}, "run_times": {"this_property": ["HSE06 single point with band energies (48 atoms, 6 k-points, bands at 8 k-points, spin-polarised): 5.3 min on 32 vCPUs (AMD EPYC).", "r²SCAN single point with independent-particle optics (48 atoms, 48 k-points, 355 empty bands, k·p interpolation between the k-points, spin-polarised): 1.7 h on 32 vCPUs (AMD EPYC).", "r²SCAN single point with independent-particle optics (48 atoms, 48 k-points, 1 k-point for the optics, 241 empty bands, spin-polarised): 13 min on 16 vCPUs (AMD EPYC).", "Together these used 61 vCPU-hours."]}}